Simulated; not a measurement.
{"formula": "Sc2TiSnN", "space_group": "P4/mmm", "property": "magnetic ordering temperature, exchange couplings and magnons", "method": {"name": "r²SCAN linear response, with a classical Monte Carlo", "program": "The DFT code and UppASD 6.0.2"}, "notes": ["The spins are turned slightly, with all the electrons free to relax, and the energy is mapped on E = −Σ J e·e over pairs of unit vectors, so a positive J favours parallel spins.", "The model leaves out anisotropy, which can hold a collinear order against a small gain.", "The Curie–Weiss temperature is much rougher than an ordering temperature, and can have the wrong sign where couplings compete.", "A coupling's neighbours are the number of such pairs that an atom of its first site has, on average.", "The values leave out spin–orbit coupling.", "The remaining notes are on the crystal's structure and ground state.", "r²SCAN can give a metal moments that are too large, or that the real one lacks, and can choose the wrong order."], "caution": "Some of these results are doubtful; see the notes after them.", "structure": {"cell": {"a": 4.509, "c": 4.122}, "sites": [["Sc", "2e", 0, 0.5, 0.5], ["Ti", "1a", 0, 0, 0], ["Sn", "1c", 0.5, 0.5, 0], ["N", "1b", 0, 0, 0.5]], "relaxed_in": "r²SCAN", "starting_structure": "a calculated one from the Alexandria database"}, "values": {"neel_temperature_K": null, "mean_field_temperature_K": null, "curie_weiss_temperature_K": 11, "model_keeps_the_order": false, "magnon_bandwidth_meV": null, "mean_spins_with_what_they_induce_μB": {"Ti": 1.37}, "chief_couplings": [{"pair": "Ti–Ti", "distance_Å": 4.12, "neighbours": 2, "spins": "opposed", "J_meV": 4.24}, {"pair": "Ti–Ti", "distance_Å": 6.11, "neighbours": 8, "spins": "parallel", "J_meV": -0.46}, {"pair": "Ti–Ti", "distance_Å": 6.38, "neighbours": 4, "spins": "parallel", "J_meV": 3.95}, {"pair": "Ti–Ti", "distance_Å": 7.59, "neighbours": 8, "spins": "opposed", "J_meV": -1.03}, {"pair": "Ti–Ti", "distance_Å": 8.24, "neighbours": 2, "spins": "parallel", "J_meV": -2.31}, {"pair": "Ti–Ti", "distance_Å": 9.4, "neighbours": 8, "spins": "opposed", "J_meV": -2.02}, {"pair": "Ti–Ti", "distance_Å": 12.37, "neighbours": 2, "spins": "opposed", "J_meV": 0.76}]}, "ground_state": {"method": "r²SCAN", "program": "dft", "energy_above_hull_meV_per_atom": 63, "magnetic_order": "antiferromagnetic"}, "notes_on_the_results": {"notes": ["In this calculation it is a metal.", "All of one atom's couplings add up to: Ti +30.5 meV. In such a sum each counts as positive where it favours this order. The model fades them out between 12 and 24 Å, and each sum is of the faded ones, though the chief couplings are given whole. In the model, parallel spins lie 14 meV per spin above this order, with the structure held.", "Cooled in UppASD, the model ends in a spiral or canted state, 4.6 meV per spin below this order. That gain is 23.4% of the cooled state's energy. In that state the Ti–Ti pairs at 4.12 Å that are opposed in this order have a mean cosine of −0.18, and the Ti–Ti pairs at 8.24 Å that are parallel in this order have a mean cosine of −0.93.", "In a classical Monte Carlo (UppASD) the cooled state orders at 128 K, against 150 K in mean field. Since that state isn't the collinear order that was calculated, neither of its temperatures is given as a value. Couplings from small turns may not hold so far from the calculated order, so they suggest only that turning some spins would lower it.", "The response is on a k-mesh of 512 points, with a smearing of 0.1 eV.", "A metal's distant couplings converge slowly. In our test on 142 metals of up to 16 atoms, by the force theorem, a k-mesh 1.5 times as fine, with the couplings faded out by 36 Å, changed the mean-field temperature by a median 1%. It changed those stiffnesses and magnon speeds that we would give as values by a median 3%, and one in ten by over 14%, and it reversed the order's stability against small turns in 9 of the metals."]}, "run_times": {"this_property": ["r²SCAN single point (10 atoms, 5×5×5 k-mesh, spin-polarised, light settings): 9 s on 4 vCPUs (AMD EPYC).", "r²SCAN single point with exchange couplings (10 atoms, 8×8×8 k-mesh, spin-polarised): 12 min on 8 vCPUs (Intel Xeon).", "UppASD, classical Heisenberg Monte Carlo temperature scan with the model's ground state (2 spins and 674 couplings per cell, supercells of some thousands of spins): 5.9 min on 2 vCPUs (AMD EPYC).", "Together these used 1.8 vCPU-hours."]}}